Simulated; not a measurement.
{"formula": "TlBi3O4I2", "space_group": "Amm2", "property": "relaxed structure and formation energy", "method": {"name": "r²SCAN", "program": "dft", "known_error": "On oxides and halides in our tests, it missed measured formation enthalpies by 0.07 eV per atom and volumes by 1% on average. Its competing phases and elements may have used any of our builds. Put on one zero, their energies agreed within 0.13 meV per atom in nine of ten, but about one magnetic run in fifty ended in another state."}, "notes": ["A learned potential took the relaxation's first steps, and DFT finished it. No distortion of lower symmetry was looked for, except any that an order of spins or orbitals brings, so the crystal may be unstable against one.", "The values with spin–orbit coupling rest on a further run, with no atom moved. All the others leave it out. In our tests on four compounds of Pb, formation energies lay 0.12 eV per atom below measured enthalpies on average without the coupling, and 0.03 below with it.", "The hull is built from a list of measured and predicted phases of these elements, in the same method. Most of those were relaxed by a learned potential and then loosely by DFT, which in a few left the potential's cell as it was.", "Without spin–orbit coupling, which lowers free atoms of Tl, Pb, Bi and Po, the cohesive energy is too high.", "A label such as Bi1 counts that element's sites, in the structure's order.", "Our list of phases has no other structure of this formula, so none was compared.", "The gap in r²SCAN is typically 20 to 30% too narrow, by our tests.", "With spin–orbit coupling a gap in r²SCAN is usually too narrow, so it needn't be nearer the real one than the gap without."], "values": {"formation_energy_eV_per_atom": -1.11, "energy_above_hull_meV_per_atom": 34, "cohesive_energy_eV_per_atom": 3.39, "band_gap_eV": 1.95, "gap_is_direct": false, "least_direct_gap_eV": 2.53, "density_g_per_cm3": 8.18, "volume_Å3_per_atom": 23.32, "magnetic_order": "none", "formation_energy_with_spin_orbit_eV_per_atom": -0.959, "band_gap_with_spin_orbit_eV": 1.49, "least_direct_gap_with_spin_orbit_eV": 1.86, "dimensions_of_bonding": 3, "is_polar": true, "nearest_neighbours_Å": {"Bi–O": 2.21, "Tl–O": 2.73, "Bi–I": 3.5, "Tl–I": 3.57}, "neighbours": {"Tl": "4 O at 2.73 Å and 4 I (2 at 3.57 and 2 at 3.68 Å) [distorted TlO₄I₄ square antiprism]", "Bi1 and Bi3": "4 O at 2.29 Å, 4 I at 3.50 to 3.63 Å and 2 Bi at 3.58 to 3.60 Å", "Bi2": "4 O at 2.21 Å, 4 Bi (2 at 3.58 and 2 at 3.60 Å), 4 I (2 at 3.95 and 2 at 4.10 Å) and 4 Tl at 4.09 Å [1 more I at 4.39 Å]", "O": "3 Bi (1 at 2.21 and 2 at 2.29 Å) and 1 Tl at 2.73 Å", "I1": "6 Bi (2 at 3.50, 2 at 3.51 and 2 at 4.10 Å) and 2 Tl at 3.68 Å", "I2": "2 Tl at 3.57 Å and 4 Bi (2 at 3.62 and 2 at 3.63 Å)"}, "shortest_distances_of_other_pairs_Å": {"Tl–Bi": 3.98}, "lowest_mixture_of_other_formulas": [{"formula": "Bi3O4I", "space_group": "Pna2_1", "share_of_atoms": 0.8, "formation_energy_eV_per_atom": -1.241, "structure_is_by_analogy": true}, {"formula": "TlI", "space_group": "Cmcm", "share_of_atoms": 0.2, "formation_energy_eV_per_atom": -0.754, "structure_is_from": "the Materials Project"}], "energy_above_that_mixture_meV_per_atom": 34}, "structure": {"cell": {"a": 5.732, "b": 5.715, "c": 14.241}, "sites": [["Tl", "2a", 0, 0, 0], ["Bi", "2a", 0, 0, 0.3051], ["Bi", "2b", 0.5, 0, 0.4575], ["Bi", "2b", 0.5, 0, 0.8056], ["O", "8f", 0.2635, 0.2365, 0.3804], ["I", "2a", 0, 0, 0.6629], ["I", "2b", 0.5, 0, 0.149]], "relaxed_in": "r²SCAN", "before_relaxation": {"source": "a calculated one, made by putting other elements into a structure from the Materials Project or the Crystallography Open Database and relaxing it with the learned potential PET-OMat", "space_group": "Amm2", "cell": {"a": 5.792, "b": 5.764, "c": 14.39}, "sites": [["Tl", "2a", 0, 0, 0], ["Bi", "2a", 0, 0, 0.3033], ["Bi", "2b", 0.5, 0, 0.4555], ["Bi", "2b", 0.5, 0, 0.8032], ["O", "8f", 0.2627, 0.2378, 0.379], ["I", "2a", 0, 0, 0.6613], ["I", "2b", 0.5, 0, 0.1478]]}}, "notes_on_the_results": {"notes": ["Through its 4 O and 4 I, Tl shares faces with 5 Bi, edges with 8 Bi, and corners with 4 Tl and 4 Bi. Through its 4 O and 4 I, Bi1 shares faces with 1 Tl and 4 Bi, edges with 2 Tl and 6 Bi, and corners with 4 Tl and 4 Bi. Through its 4 O and 4 I, Bi2 shares faces with 4 Tl and 1 Bi, edges with 8 Bi, and corners with 8 Bi. Through its 4 O and 4 I, Bi3 shares faces with 5 Bi, edges with 6 Tl and 2 Bi, and corners with 8 Bi.", "The formation energy is relative to hcp Tl, rhombohedral Bi, O₂ molecules and solid I₂.", "No moments survive from a start with parallel spins.", "The band gap is indirect, from a point near k = (0.5, 0.4, 0) to Γ. The least direct gap lies at the zone-boundary point k = (0.5, 0, 0). Here k is in the reciprocal axes of the conventional cell."]}, "run_times": {"relaxation_and_ground_state": ["r²SCAN single point, 2 runs (10 atoms, 36 k-points): 13 s and 25 s (spin-polarised) on 4 vCPUs (Intel Xeon).", "r²SCAN relaxation (10 atoms, 36 k-points, 7 steps): 33 s on 4 vCPUs (Intel Xeon).", "r²SCAN relaxation (10 atoms, 160 k-points, 2 steps): 18 s on 16 vCPUs (Intel Xeon).", "r²SCAN single point with band energies, 2 runs (10 atoms, 36 k-points): 22 s (bands at 32 k-points) and 26 s (bands at 64 k-points) on 4 vCPUs (Intel Xeon).", "r²SCAN+SOC single point with band energies, 2 runs (10 atoms, 36 k-points): 13 s (bands at 11 k-points) and 14 s (with a search for the band edges over many further k-points) on 16 vCPUs (Intel Xeon).", "Together these used 20 vCPU-minutes."]}}